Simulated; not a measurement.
{"formula": "NaLiB4O7", "space_group": "Fdd2", "property": "dielectric response", "method": {"name": "r²SCAN perturbation theory, at 0 K", "program": "dft", "known_error": "In our tests against measurements, in r²SCAN, electronic permittivities of main-group and closed-shell compounds were typically 4% too high (65 crystals), and static ones under 20 were 4% off (85, mostly measured at room temperature)."}, "notes": ["The indices and the reflectance, at normal incidence, hold well below the gap and above the vibrations, and the polarisability is by Clausius and Mossotti's relation. A single permittivity is a mean over directions, and the single index and the reflectance follow from the mean electronic permittivity. The principal indices are listed lowest first, and the birefringence is their spread.", "Tensors have x along a and y in the plane of a and b, and a Born tensor is that of the atom at its site's listed position, with a row for each direction of the field. An element's sites are numbered in the structure's order.", "The listed frequencies are harmonic, at Γ and transverse, with each degenerate set given once. Stability away from Γ wasn't calculated.", "The static permittivity is for a cell that keeps its shape, so it leaves out any part from a piezoelectric strain.", "The remaining notes are on the crystal's structure and ground state.", "The gap in r²SCAN is typically 20 to 30% too narrow, by our tests."], "values": {"static_permittivity": 6.03, "electronic_permittivity": 2.5, "ionic_permittivity": 3.53, "refractive_index": 1.58, "principal_refractive_indices": [1.544, 1.599, 1.6], "birefringence": 0.055, "reflectance_below_the_gap": 0.051, "electronic_polarisability_Å3_per_formula_unit": 9.51, "static_permittivity_tensor": [[6.06, 0, 0], [0, 6.04, 0], [0, 0, 5.99]], "electronic_permittivity_tensor": [[2.56, 0, 0], [0, 2.56, 0], [0, 0, 2.39]], "born_charges_e": [{"site": "Na", "mean": 1.1, "tensor": [[1.09, -0.03, -0.02], [0, 1.09, 0.01], [0.02, -0.02, 1.13]]}, {"site": "Li", "mean": 1.09, "tensor": [[1.11, -0.01, 0.03], [0.04, 1.07, 0], [0.04, 0.04, 1.08]]}, {"site": "B1", "mean": 2.39, "tensor": [[2.37, -0.31, -0.25], [0.08, 2.62, 0.28], [0.01, 0.38, 2.19]]}, {"site": "B2", "mean": 2.01, "tensor": [[2.39, 0.34, 0.41], [0.07, 2.36, 0.8], [0.32, 0.92, 1.29]]}, {"site": "B3", "mean": 2.41, "tensor": [[2.55, 0.09, -0.27], [-0.3, 2.49, 0.22], [-0.31, 0.09, 2.18]]}, {"site": "B4", "mean": 2.07, "tensor": [[2.47, -0.02, -0.57], [-0.22, 2.34, 0.74], [-0.71, 0.63, 1.4]]}, {"site": "O1", "mean": -1.61, "tensor": [[-1.92, 0.24, 0], [0.4, -1.37, 0], [0, 0, -1.55]]}, {"site": "O2", "mean": -1.59, "tensor": [[-1.32, 0.48, 0], [0.31, -1.91, 0], [0, 0, -1.53]]}, {"site": "O3", "mean": -1.55, "tensor": [[-2.05, 0.27, -0.53], [0.09, -1.26, -0.19], [-0.56, -0.1, -1.33]]}, {"site": "O4", "mean": -1.62, "tensor": [[-1.63, 0.57, 0.6], [0.49, -1.89, -0.68], [0.53, -0.73, -1.35]]}, {"site": "O5", "mean": -1.56, "tensor": [[-1.92, -0.37, 0.43], [-0.32, -1.5, 0.42], [0.42, 0.44, -1.26]]}, {"site": "O6", "mean": -1.62, "tensor": [[-1.73, -0.55, -0.58], [-0.55, -1.8, -0.63], [-0.61, -0.66, -1.34]]}, {"site": "O7", "mean": -1.54, "tensor": [[-1.45, 0.01, -0.06], [0.24, -1.97, -0.61], [0.01, -0.61, -1.19]]}, {"site": "O8", "mean": -1.58, "tensor": [[-1.59, 0.12, 0.31], [0.14, -1.92, -0.54], [0.32, -0.53, -1.23]]}], "infrared_active_frequencies_cm-1": [65, 97, 102, 111, 131, 134, 134, 138, 148, 161, 166, 167, 176, 176, 184, 192, 201, 217, 218, 225, 226, 238, 249, 254, 258, 272, 281, 295, 307, 312, 315, 342, 343, 344, 348, 364, 374, 391, 398, 399, 407, 426, 427, 458, 462, 472, 472, 484, 504, 504, 509, 516, 517, 521, 533, 547, 550, 605, 617, 640, 653, 663, 677, 679, 681, 684, 700, 710, 713, 714, 718, 726, 727, 762, 766, 773, 788, 792, 809, 835, 848, 849, 861, 875, 880, 904, 909, 916, 926, 938, 946, 954, 956, 976, 997, 1021, 1030, 1125, 1128, 1144, 1148, 1151, 1155, 1294, 1308, 1315, 1338, 1339, 1345, 1393, 1400, 1426, 1432, 1448, 1465], "permittivity_that_each_adds": [0.28, 0.0, 0.05, 0.02, 0.02, 0.05, 0.45, 0.05, 0.01, 0.01, 0.0, 0.01, 0.01, 0.01, 0.12, 0.09, 0.13, 0.03, 0.1, 0.14, 0.05, 0.01, 0.0, 0.0, 0.19, 0.05, 0.03, 0.0, 0.0, 0.0, 0.03, 0.0, 0.03, 0.01, 0.0, 0.0, 0.02, 0.0, 0.02, 0.04, 0.01, 0.01, 0.01, 0.01, 0.0, 0.0, 0.01, 0.02, 0.01, 0.0, 0.03, 0.02, 0.0, 0.01, 0.0, 0.01, 0.01, 0.0, 0.0, 0.0, 0.02, 0.0, 0.0, 0.01, 0.02, 0.02, 0.0, 0.0, 0.0, 0.0, 0.0, 0.0, 0.01, 0.01, 0.0, 0.01, 0.0, 0.02, 0.01, 0.01, 0.03, 0.01, 0.0, 0.0, 0.09, 0.04, 0.12, 0.02, 0.0, 0.09, 0.0, 0.15, 0.02, 0.2, 0.02, 0.01, 0.0, 0.01, 0.0, 0.0, 0.0, 0.02, 0.0, 0.0, 0.0, 0.08, 0.05, 0.04, 0.06, 0.0, 0.03, 0.01, 0.0, 0.01, 0.0], "other_optical_frequencies_cm-1": [111, 172, 182, 198, 212, 228, 237, 277, 283, 312, 348, 376, 401, 436, 451, 470, 510, 535, 548, 566, 654, 658, 704, 731, 781, 790, 867, 890, 910, 918, 1042, 1081, 1168, 1212, 1335, 1349, 1467, 1504], "highest_polar_longitudinal_frequency_cm-1": 1492}, "structure": {"cell": {"a": 13.223, "b": 14.228, "c": 10.164}, "sites": [["Na", "16b", 0.098, 0.2397, 0], ["Li", "16b", 0.0021, 0.3688, 0.753], ["B", "16b", 0.0349, 0.4235, 0.4691], ["B", "16b", 0.0445, 0.1204, 0.5681], ["B", "16b", 0.0873, 0.4741, 0.9506], ["B", "16b", 0.1226, 0.2939, 0.3366], ["O", "8a", 0, 0, 0.3668], ["O", "8a", 0, 0, 0.8852], ["O", "16b", 0.0394, 0.095, 0.0755], ["O", "16b", 0.0438, 0.3343, 0.3998], ["O", "16b", 0.0553, 0.3941, 0.0369], ["O", "16b", 0.0716, 0.2012, 0.6288], ["O", "16b", 0.1168, 0.0549, 0.5364], ["O", "16b", 0.1179, 0.2046, 0.2847]], "relaxed_in": "r²SCAN", "starting_structure": "a calculated one from the Materials Project"}, "ground_state": {"method": "r²SCAN", "program": "dft", "energy_above_hull_meV_per_atom": 0, "magnetic_order": "none"}, "notes_on_the_results": {"notes": ["Of the 3.53 that the ions add to the mean permittivity, 0.45 comes from the vibration at 134 cm⁻¹ (kinetic energy 70% Na and 22% O) and 0.28 from that at 65 cm⁻¹ (48% Na and 40% O). The polar vibrations' mean frequency, weighted by what each adds and taken over inverse squares, is 164 cm⁻¹.", "The lowest optical vibration's kinetic energy is 48% Na and 40% O, and the highest one's 67% B and 33% O."]}, "run_times": {"this_property": ["r²SCAN DFPT Γ-point phonons, permittivity and Born charges with their ground state (52 atoms, 3×3×3 k-mesh, further k-points of its own for the field's response): 5.2 min on 16 vCPUs (Intel Xeon)."]}}